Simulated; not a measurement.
{"formula": "Ba3SrSb2O9", "space_group": "P-1", "property": "point defect", "of": {"defect": "Cr on Sb's site", "site": ["Sb", "2i", 0.3087, 0.6493, 0.344]}, "method": {"name": "r²SCAN supercell at one k-point, searched from several starting structures in PBEsol, corrected for its size, and set against HSE06's band edges", "program": "VASP 6.6.1, with our DFT code for the band edges and the permittivity, and pydefect 0.10.1 for the correction", "known_error": "Twenty-nine levels of Ti to Cu, nearly all in tetrahedral semiconductors, were 0.2 eV from measured ones on average, but both in gaps of over 3.5 eV were 0.8 too high; formation energies were 0.5 eV off for Schottky and Frenkel pairs, nearly all in halides, and a like calculation of neutral oxygen vacancies was 0.8 eV off."}, "notes": ["Only the nearest neighbours are listed, so longer bonds may be left out.", "The remaining notes are on the crystal's structure and ground state.", "The gap in r²SCAN is typically 20 to 30% too narrow, by our tests."], "caution": "Some of these results are doubtful; see the notes after them.", "values": {"stable_charges": null, "transition_levels": null, "formation_energy_with_fermi_level_at_valence_band_top_eV": null, "formation_energy_with_fermi_level_in_mid_gap_eV": null}, "structure": {"cell": {"a": 6.114, "b": 6.118, "c": 15.173, "alpha": 90.17, "beta": 91.99, "gamma": 119.79}, "sites": [["Ba", "2i", 0.0115, 1.005, 0.2498], ["Ba", "2i", 0.3087, 0.6465, 0.9067], ["Ba", "2i", 0.3567, 0.6781, 0.5976], ["Sr", "1a", 0, 0, 0], ["Sr", "1b", 0, 0, 0.5], ["Sb", "2i", 0.3087, 0.6493, 0.344], ["Sb", "2i", 0.3591, 0.6874, 0.1562], ["O", "2i", 0.0542, 0.5641, 0.2346], ["O", "2i", 0.0815, 0.327, 0.3939], ["O", "2i", 0.1761, 0.8421, 0.3981], ["O", "2i", 0.1774, 0.3999, 0.0767], ["O", "2i", 0.2756, 0.908, 0.0906], ["O", "2i", 0.3131, 0.1996, 0.891], ["O", "2i", 0.4151, 0.2602, 0.5713], ["O", "2i", 0.4378, 0.486, 0.2544], ["O", "2i", 0.5151, 0.9468, 0.2612]], "relaxed_in": "r²SCAN", "starting_structure": "a measured one from the Crystallography Open Database"}, "ground_state": {"method": "r²SCAN", "program": "our DFT code", "energy_above_hull_meV_per_atom": 0, "magnetic_order": "none"}, "notes_on_the_results": {"notes": ["Charges from +2 to −3 were calculated, in a supercell of 90 atoms whose images lie 10.6 Å apart. There, at one mean-value k-point, away from Γ, VASP relaxed 38 defect structures with PBEsol, and then, with r²SCAN, the best at each charge that the defect held. A relaxation stops, often at its first step in the second functional, once it is predicted to gain under 4 meV more in the first or 8 meV in the second, and that gain is counted. One that runs out of steps may have up to 50 meV left. The size correction (after Kumagai and Oba) uses a static permittivity of 16 to 28 by axis. Of two sites it is on the one that is lowest at a charge of +1, by 0.05 eV in PBEsol. Its other charges were started only there, and on another site its levels may differ.", "The band edges are HSE06's, by our DFT code, 5.1 eV apart. Aligned by the mean electrostatic potential, HSE06's valence-band top lies 0.80 eV below r²SCAN's, and its conduction-band bottom 0.24 eV above r²SCAN's, whose gap is 4.09 eV with the supercell's settings. These values leave out spin–orbit coupling, which hardly changes the ground state's gap. Unless it is said below, a deep level stays put while those edges move, so its depth changes by that edge's shift.", "The defect's levels aren't settled, since at a charge of 0 a run didn't finish or didn't settle.", "The study goes on without counting those runs of the defect, so none of the numbers below is settled. As the Fermi level rises through the gap, the defect's charge goes from +2 to +1, then 0, then −1, then −2. (+2/+1) lies 0.65 eV above the valence-band top and 4.47 eV below the conduction-band bottom. (+1/0) lies 2.00 eV above the valence-band top and 3.13 eV below the conduction-band bottom. (0/−1) lies 2.71 eV above the valence-band top and 2.41 eV below the conduction-band bottom. (−1/−2) lies 3.47 eV above the valence-band top and 1.66 eV below the conduction-band bottom.", "At a charge of +1, it has 6 O at 1.66 to 2.22 Å, where Sb had 6 O at 1.93 to 2.11 Å. At a charge of 0, with one unpaired electron and 87% of the atoms' spin on one Cr, it has 5 O at 1.66 to 2.00 Å, where Sb had 6 O at 1.93 to 2.11 Å (of which 1 O is now 2.39 Å away). At a charge of +2, with one unpaired electron and 48% of the atoms' spin on three O, it has 6 O at 1.65 to 2.21 Å, where Sb had 6 O at 1.93 to 2.11 Å. At a charge of −1, with two unpaired electrons and 92% of the atoms' spin on one Cr, it has 6 O at 1.77 to 2.19 Å, where Sb had 6 O at 1.93 to 2.11 Å. At a charge of −2, with three unpaired electrons and 97% of the atoms' spin on one Cr, it has 6 O at 1.92 to 2.16 Å, where Sb had 6 O at 1.93 to 2.11 Å.", "Formation energy, not settled: 0.85 eV with the Fermi level in mid-gap (−1.80 eV at the valence-band top and −3.22 eV at the conduction-band bottom), under the conditions of growth that favour the defect most, with chemical potentials, counted from the elements at 0 K, of −5.60 eV for Cr and −3.96 eV for Sb, in equilibrium with solid SrO from the Materials Project and solid Ba₃Cr₂O₈ from the Materials Project. Where the energy is below zero, the defect would form until it had moved the Fermi level.", "At a charge of −1 the defect can capture a hole from the valence-band top, which frees 2.71 eV. Its luminescence isn't settled, since its levels aren't, so these numbers are only for information. The atoms then move, by 6.3 amu^½ Å in mass-weighted distance, and give 1.02 eV to phonons, so the emission peaks at 1.69 eV. Of that relaxation, 0.37 eV is the correction for the cell's size, mostly for the ions' polarisation beyond it. The motion and its forces are only those within the cell. By the forces that set off that motion, the phonons' mean energy is 61 meV, and so the Huang–Rhys factor is 17. That makes the band 0.59 eV wide at half its height in the cold, and 0.65 eV at 300 K. The two states' parabolas cross 0.70 eV up, which is the classical barrier to capture without light. Any error in HSE06's gap passes into these energies.", "At a charge of 0, −1, −2 and −3 at least one starting structure didn't settle, or rearranged the whole cell, and is left out. Where Cr has a partly filled d or f shell, its levels are less sure, since r²SCAN misplaces such a shell."]}, "run_times": {"this_property": ["Our DFT code, r²SCAN single point (30 atoms, 24 k-points): 8 s on 16 vCPUs (Intel Xeon).", "Our DFT code, HSE06 single point with band energies (30 atoms, 12 k-points, bands at 4 k-points): 5.0 min on 16 vCPUs (Intel Xeon).", "Our DFT code, r²SCAN single point with band energies (30 atoms, 50 k-points, bands at 4 k-points): 22 s on 16 vCPUs (Intel Xeon).", "Our DFT code, r²SCAN DFPT Γ-point phonons, permittivity and Born charges with their ground state (30 atoms, 24 k-points, further k-points of its own for the field's response): 2.7 min on 16 vCPUs (AMD EPYC).", "pydefect, finite-size charge corrections, 28 runs: 2 to 4 s each on 4 vCPUs, summing to 65 s.", "Its runs, timed or not, include those on the perfect crystal, and any on an element, but not those behind its hull of competing phases."]}}